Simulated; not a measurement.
{"material": "P4/nmm HfSiS(001) on P4₂/mnm Ti₂N(111)", "family": "joints between two conductors", "design": {"substrate": "Ti2N", "film": "HfSiS", "fit": 1}, "method": "One abrupt interface between two stoichiometric slabs in vacuum, at 0 K, with the film strained to the substrate. Indices are on the axes of each space group's standard setting. Each crystal was relaxed beforehand in r²SCAN+rVV10 in VASP. The learned potential PET-MAD ranked its faces and endings, and with D3 chose the arrangement, and but for magnetic metals and some other magnets set the film's thinning and inner displacements and each slab's far face, which DFT holds as they are. r²SCAN+rVV10 in our DFT code (PAW, 480 eV, dipole correction) relaxed up to 6 Å on each side of the interface, and the same atoms of each slab alone, for up to three pairs of endings. The values are those of the pair with the highest work of separation less the cost of its two cuts, which is the potential's less what the bare slabs gain in DFT.", "check_against_measurements": {"summary": "The works were compared with published values for 30 pairs. The 6 pairs of solid elements, whose values rest on estimated surface energies, were 0.27 J/m² off (root mean square), but the 24 of a metal on a carbide, nitride or boride, mostly measured as liquid drops and then raised by 28% (the median by which the solid metals' calculated surface energies exceed their liquids' measured surface tensions), were 1.3 J/m² too high on average, and their differences hardly beat predicting none (1.15 against 1.26 J/m²). The work functions of 41 faces, nearly all of elements, were 0.31 eV off, and 0.11 eV too low on average. Works between other compounds, and the distance, are unchecked. About a fifth of the library was added after this comparison: most of its magnets, ordered alloys and semimetals, every crystal of over 24 atoms, and those with Pr, Nd or a noble gas.", "properties": {"work of separation": {"bar": "missed, with an error in a change of 1.18 J/m², against a bar of 0.45 and 1.44 for predicting no change", "least_change_taken_as_resolved": "1.45 J/m²"}, "contact potential": {"bar": "missed, with an error in a change of 0.41 eV, against a bar of 0.30 and 0.82 for predicting no change", "least_change_taken_as_resolved": "0.45 eV"}}}, "warnings": ["Nothing tests how far the two crystals would react in time, or whether this interface could be grown. Other faces, endings or oxygen contents can give very different values."], "caution": "Some of these results are doubtful; see the notes after them.", "substrate": {"formula": "Ti2N", "space_group": "P4_2/mnm", "lattice_lengths_A": [4.933, 4.933, 3.024], "face": "(111)", "cells_in_the_ending": 1, "outer_planes_before_relaxing": "Ti₃N, Ti at 0.4 Å, N at 1.4 Å, Ti₃N at 2.4 Å", "on_the_relaxed_bare_face": "each element's outermost atom lies at a depth of 0.0 Å for N and 0.1 Å for Ti", "bare_work_function_eV": 4.38}, "film": {"formula": "HfSiS", "space_group": "P4/nmm", "lattice_lengths_A": [3.515, 3.515, 7.999], "face": "(001)", "cells_in_the_ending": 1, "outer_planes_before_relaxing": "S, Hf at 0.9 Å", "on_the_relaxed_bare_face": "each element's outermost atom lies at a depth of 0.0 Å for S, 1.0 Å for Hf and 3.1 Å for Si", "note": "The lattice lengths are the unstrained crystal's, and the bare levels the strained film's.", "bare_work_function_eV": 4.71}, "fit": "8 cells of HfSiS(001) on 3 of Ti₂N(111), with [010] along [1-10], in 96.6 Å² and 204 atoms; the film is strained by −0.8% and −1.5% in the plane and +1.2% along its normal", "values": {"work_of_separation_J_per_m2": 2.11, "shortest_distance_across_A": 2.34, "contact_potential_eV": 0.34}, "standard_errors": {}, "definitions": {"work_of_separation_J_per_m2": "The energy to part the interface into two relaxed slabs, with the film still strained.", "shortest_distance_across_A": "The shortest distance between an atom of the substrate and one of the film.", "contact_potential_eV": "The film's work function less the substrate's, on the bare faces that join."}, "search": ["the learned potential PET-MAD, with D3's dispersion, relaxed 32 placings of 2 pairs of endings, and has a work of separation of 2.53 J/m² for this one", "Ti₂N ends, before relaxing and in one cell of its face, in Ti₃N, Ti at 0.4 Å, N at 1.4 Å, Ti₃N at 2.4 Å", "HfSiS ends, before relaxing and in one cell of its face, in S, Hf at 0.9 Å"], "other_endings": ["in the same DFT with Ti₂N ending in N, Ti₃N at 1.1 Å, Ti at 1.4 Å, N at 2.3 Å, which ranks 0.66 J/m² behind: contact potential +0.61 eV and work of separation 1.44 J/m², with a bare work function of 4.10 eV for Ti₂N and Hf–N nearest across (its joined cell's furthest atom, of N, moved 1.28 Å; less sure, for a rearranged joined cell)"], "bonding": "shortest distance across 2.34 Å (S–Ti, the film's atom first); contacts within 1.17 times their covalent radii and 0.7 Å of both atoms' shortest: S–Ti 22.8 per nm² at 2.34–3.00 Å, Hf–Ti 4.1 per nm² at 3.02–3.37 Å", "structure": {"cell_A": [[4.206, 5.566, 0.0], [-13.152, 5.566, 0.0], [0.0, 0.0, 43.2]], "symbols": "N Ti Ti Ti N Ti N Ti Ti Ti N Ti N Ti Ti Ti N Ti N Ti Ti Ti N Ti N Ti Ti Ti N Ti N Ti Ti Ti N Ti N Ti Ti Ti N Ti N Ti Ti Ti N Ti N Ti Ti Ti N Ti N Ti Ti Ti N Ti N Ti Ti Ti N Ti N Ti Ti Ti N Ti N Ti Ti Ti N Ti N Ti Ti Ti N Ti N Ti Ti Ti N Ti N Ti Ti Ti N Ti N Ti Ti Ti N Ti N Ti Ti Ti N Ti S Hf Si Si Hf S S Hf Si Si Hf S S Hf Si Si Hf S S Hf Si Si Hf S S Hf Si Si Hf S S Hf Si Si Hf S S Hf Si Si Hf S S Hf Si Si Hf S S Hf Si Si Hf S S Hf Si Si Hf S S Hf Si Si Hf S S Hf Si Si Hf S S Hf Si Si Hf S S Hf Si Si Hf S S Hf Si Si Hf S S Hf Si Si Hf S", "substrate_atoms": 108, "positions_from_the_learned_potential_A": [[-6.86, 9.55, 7.37], [-2.33, 6.13, 8.17], [-6.85, 3.4, 8.31], [-5.14, 5.66, 8.31], [-3.91, 7.32, 8.09], [-5.55, 8.56, 8.38], [-8.39, 10.71, 9.38], [-3.87, 7.3, 10.3], [-8.49, 4.63, 10.49], [-6.78, 6.9, 10.49], [-5.53, 8.55, 10.47], [-7.16, 9.79, 10.76], [-2.62, 6.36, 11.65], [-5.45, 8.49, 12.57], [-4.27, 5.82, 12.78], [-2.56, 8.09, 12.78], [-7.1, 9.74, 12.78], [-8.74, 10.98, 13.0], [-4.21, 7.55, 13.92], [-7.03, 9.69, 14.85], [-5.85, 7.01, 15.05], [-8.35, 3.71, 15.05], [-8.68, 10.93, 15.06], [-2.96, 6.61, 15.29], [-5.78, 8.74, 16.17], [-8.62, 10.88, 17.13], [-7.43, 8.2, 17.3], [-9.92, 4.91, 17.3], [-2.89, 6.55, 17.39], [-4.54, 7.8, 17.51], [-7.38, 9.95, 18.42], [-2.9, 6.57, 19.45], [-7.52, 3.85, 19.51], [-5.76, 6.18, 19.52], [-4.56, 7.81, 19.61], [-6.16, 9.02, 19.69], [0.51, 3.99, 7.37], [-8.12, 6.13, 8.17], [-8.43, 8.96, 8.31], [-10.93, 5.66, 8.31], [-9.69, 7.32, 8.09], [1.82, 3.0, 8.38], [-1.02, 5.14, 9.38], [-9.66, 7.3, 10.3], [3.08, 4.63, 10.49], [0.59, 1.34, 10.49], [1.83, 2.98, 10.47], [0.2, 4.22, 10.76], [-8.41, 6.36, 11.65], [1.91, 2.93, 12.57], [-10.06, 5.82, 12.78], [-8.35, 8.09, 12.78], [0.27, 4.17, 12.78], [-1.38, 5.41, 13.0], [-9.99, 7.55, 13.92], [0.33, 4.12, 14.85], [-11.63, 7.01, 15.06], [-9.92, 9.28, 15.06], [-1.32, 5.36, 15.06], [-8.74, 6.61, 15.27], [1.59, 3.17, 16.19], [-1.25, 5.32, 17.13], [-0.04, 2.64, 17.34], [1.66, 4.88, 17.34], [-8.67, 6.55, 17.36], [-10.31, 7.79, 17.56], [0.01, 4.37, 18.48], [-8.56, 6.47, 19.41], [-8.96, 9.31, 19.56], [-11.4, 6.07, 19.57], [-10.19, 7.7, 19.68], [1.31, 3.37, 19.74], [-5.28, 3.99, 7.37], [-0.75, 0.56, 8.17], [-1.06, 3.4, 8.31], [0.65, 5.66, 8.31], [-2.33, 1.75, 8.09], [-3.97, 3.0, 8.38], [-6.81, 5.14, 9.38], [-2.29, 1.73, 10.3], [-2.71, 4.63, 10.49], [-0.99, 6.9, 10.49], [-3.95, 2.98, 10.47], [-5.58, 4.22, 10.76], [-1.04, 0.79, 11.65], [-3.87, 2.93, 12.57], [1.51, 5.82, 12.78], [-0.98, 2.52, 12.78], [-5.52, 4.17, 12.78], [-7.16, 5.41, 13.0], [-2.63, 1.98, 13.92], [-5.45, 4.12, 14.85], [-0.07, 7.02, 15.05], [-2.56, 3.72, 15.05], [-7.1, 5.36, 15.05], [-1.37, 1.04, 15.28], [-4.22, 3.19, 16.19], [-7.04, 5.32, 17.12], [-5.86, 2.65, 17.35], [-4.15, 4.91, 17.35], [-1.29, 0.98, 17.37], [-2.94, 2.22, 17.46], [-5.82, 4.4, 18.49], [-1.23, 0.94, 19.41], [-1.68, 3.81, 19.51], [0.08, 6.14, 19.51], [-2.93, 2.22, 19.45], [-4.56, 3.43, 19.74], [-2.2, 6.03, 35.83], [0.24, 6.38, 34.83], [-0.82, 4.98, 32.71], [-1.15, 7.42, 32.7], [-2.2, 6.03, 30.57], [0.24, 6.37, 29.66], [-2.2, 6.03, 27.7], [0.23, 6.37, 26.79], [-0.82, 4.98, 24.71], [-1.16, 7.41, 24.71], [-2.15, 5.99, 22.58], [0.25, 6.41, 21.83], [-4.3, 3.24, 35.83], [-1.87, 3.59, 34.83], [-2.92, 2.2, 32.71], [-3.25, 4.64, 32.7], [-4.3, 3.24, 30.57], [-1.87, 3.59, 29.66], [-4.3, 3.24, 27.7], [-1.87, 3.59, 26.79], [-2.92, 2.2, 24.75], [-3.25, 4.65, 24.71], [-4.27, 3.22, 22.71], [-1.9, 3.57, 21.83], [-4.96, 8.12, 35.83], [-6.73, 2.9, 34.83], [-3.58, 7.07, 32.71], [-8.12, 3.94, 32.7], [-4.96, 8.11, 30.57], [-6.73, 2.9, 29.66], [-4.96, 8.11, 27.7], [-6.73, 2.9, 26.79], [-3.59, 7.08, 24.63], [-8.12, 3.94, 24.58], [-4.91, 8.07, 22.43], [-6.5, 2.82, 21.47], [-7.06, 5.33, 35.83], [-4.63, 5.68, 34.83], [-5.68, 4.29, 32.71], [-6.01, 6.72, 32.7], [-7.06, 5.33, 30.57], [-4.63, 5.68, 29.66], [-7.06, 5.33, 27.7], [-4.63, 5.68, 26.79], [-5.7, 4.3, 24.67], [-6.01, 6.72, 24.58], [-7.03, 5.31, 22.43], [-4.49, 5.48, 21.47], [-7.72, 10.2, 35.83], [-9.5, 4.98, 34.83], [-6.34, 9.16, 32.71], [-10.88, 6.03, 32.7], [-7.72, 10.2, 30.57], [-9.5, 4.98, 29.66], [-7.72, 10.2, 27.7], [-9.5, 4.98, 26.79], [-6.33, 9.15, 24.57], [-10.87, 6.03, 24.57], [-7.74, 10.22, 22.44], [-9.48, 4.99, 21.35], [-9.83, 7.42, 35.83], [-7.39, 7.77, 34.83], [-8.44, 6.38, 32.71], [-8.77, 8.81, 32.7], [-9.83, 7.42, 30.57], [-7.39, 7.77, 29.66], [-9.83, 7.42, 27.7], [-7.39, 7.77, 26.79], [-8.45, 6.38, 24.56], [-8.77, 8.8, 24.57], [-9.88, 7.45, 22.38], [-7.39, 7.75, 21.36], [-1.54, 1.16, 35.83], [0.89, 1.51, 34.83], [-0.16, 0.11, 32.71], [-0.49, 2.55, 32.7], [-1.54, 1.16, 30.57], [0.89, 1.5, 29.66], [-1.54, 1.16, 27.7], [0.89, 1.5, 26.79], [-0.14, 0.1, 24.66], [-0.48, 2.55, 24.71], [-1.58, 1.19, 22.68], [0.63, 1.57, 21.45], [0.56, 3.94, 35.83], [3.0, 4.29, 34.83], [1.95, 2.9, 32.71], [1.62, 5.33, 32.7], [0.56, 3.94, 30.57], [3.0, 4.29, 29.66], [0.56, 3.94, 27.7], [3.0, 4.29, 26.79], [1.96, 2.89, 24.62], [1.62, 5.32, 24.71], [0.52, 3.98, 22.58], [2.86, 4.52, 21.45]], "relaxed_positions_A": [[-6.86, 9.55, 7.37], [-2.33, 6.13, 8.17], [-6.85, 3.4, 8.31], [-5.14, 5.66, 8.31], [-3.91, 7.32, 8.09], [-5.55, 8.56, 8.38], [-8.39, 10.71, 9.38], [-3.87, 7.3, 10.3], [-8.49, 4.63, 10.49], [-6.78, 6.9, 10.49], [-5.53, 8.55, 10.47], [-7.16, 9.79, 10.76], [-2.62, 6.36, 11.65], [-5.45, 8.49, 12.57], [-4.27, 5.82, 12.78], [-2.56, 8.09, 12.78], [-7.1, 9.74, 12.78], [-8.74, 10.98, 13.0], [-4.21, 7.55, 13.92], [-7.03, 9.69, 14.85], [-5.85, 7.01, 15.04], [-8.34, 3.71, 15.04], [-8.68, 10.93, 15.06], [-2.96, 6.61, 15.28], [-5.79, 8.75, 16.17], [-8.61, 10.87, 17.14], [-7.43, 8.2, 17.32], [-9.92, 4.91, 17.32], [-2.88, 6.55, 17.36], [-4.53, 7.8, 17.49], [-7.37, 9.94, 18.44], [-2.91, 6.57, 19.42], [-7.51, 3.83, 19.52], [-5.74, 6.17, 19.52], [-4.53, 7.8, 19.56], [-6.15, 9.02, 19.74], [0.51, 3.99, 7.37], [-8.12, 6.13, 8.17], [-8.43, 8.96, 8.31], [-10.93, 5.66, 8.31], [-9.69, 7.32, 8.09], [1.82, 3.0, 8.38], [-1.02, 5.14, 9.38], [-9.66, 7.3, 10.3], [3.08, 4.63, 10.49], [0.59, 1.34, 10.49], [1.83, 2.98, 10.47], [0.2, 4.22, 10.76], [-8.41, 6.36, 11.65], [1.91, 2.93, 12.57], [-10.06, 5.82, 12.78], [-8.35, 8.09, 12.78], [0.27, 4.17, 12.78], [-1.38, 5.41, 13.0], [-9.99, 7.55, 13.92], [0.33, 4.12, 14.85], [-11.63, 7.01, 15.06], [-9.92, 9.28, 15.06], [-1.31, 5.36, 15.07], [-8.74, 6.6, 15.27], [1.59, 3.17, 16.19], [-1.25, 5.31, 17.13], [-0.05, 2.64, 17.35], [1.66, 4.89, 17.35], [-8.66, 6.54, 17.36], [-10.3, 7.78, 17.55], [0.01, 4.36, 18.48], [-8.57, 6.47, 19.44], [-8.95, 9.31, 19.59], [-11.4, 6.06, 19.59], [-10.2, 7.71, 19.64], [1.32, 3.37, 19.75], [-5.28, 3.99, 7.37], [-0.75, 0.56, 8.17], [-1.06, 3.4, 8.31], [0.65, 5.66, 8.31], [-2.33, 1.75, 8.09], [-3.97, 3.0, 8.38], [-6.81, 5.14, 9.38], [-2.29, 1.73, 10.3], [-2.71, 4.63, 10.49], [-0.99, 6.9, 10.49], [-3.95, 2.98, 10.47], [-5.58, 4.22, 10.76], [-1.04, 0.79, 11.65], [-3.87, 2.93, 12.57], [1.51, 5.82, 12.78], [-0.98, 2.52, 12.78], [-5.52, 4.17, 12.78], [-7.16, 5.41, 13.0], [-2.63, 1.98, 13.92], [-5.45, 4.12, 14.85], [-0.07, 7.02, 15.05], [-2.57, 3.72, 15.05], [-7.1, 5.36, 15.06], [-1.37, 1.04, 15.27], [-4.21, 3.18, 16.2], [-7.03, 5.31, 17.12], [-5.86, 2.65, 17.36], [-4.15, 4.91, 17.35], [-1.29, 0.97, 17.36], [-2.93, 2.22, 17.48], [-5.81, 4.39, 18.5], [-1.21, 0.92, 19.41], [-1.62, 3.78, 19.56], [0.12, 6.1, 19.56], [-2.93, 2.22, 19.48], [-4.53, 3.43, 19.78], [-2.23, 6.06, 35.95], [0.2, 6.4, 34.96], [-0.85, 5.01, 32.83], [-1.18, 7.45, 32.83], [-2.23, 6.05, 30.7], [0.2, 6.4, 29.78], [-2.23, 6.05, 27.82], [0.2, 6.4, 26.91], [-0.85, 5.01, 24.82], [-1.19, 7.44, 24.81], [-2.2, 6.03, 22.68], [0.19, 6.44, 21.87], [-4.33, 3.27, 35.95], [-1.9, 3.62, 34.96], [-2.95, 2.23, 32.83], [-3.28, 4.66, 32.83], [-4.33, 3.27, 30.7], [-1.9, 3.62, 29.78], [-4.33, 3.27, 27.82], [-1.9, 3.62, 26.91], [-2.95, 2.22, 24.85], [-3.28, 4.68, 24.81], [-4.32, 3.26, 22.79], [-1.94, 3.61, 21.87], [-4.99, 8.14, 35.95], [-6.77, 2.93, 34.96], [-3.61, 7.1, 32.83], [-8.15, 3.97, 32.83], [-4.99, 8.14, 30.7], [-6.77, 2.92, 29.78], [-4.99, 8.14, 27.82], [-6.77, 2.92, 26.91], [-3.62, 7.11, 24.74], [-8.15, 3.97, 24.7], [-4.96, 8.12, 22.6], [-6.55, 2.86, 21.55], [-7.1, 5.36, 35.95], [-4.66, 5.71, 34.96], [-5.71, 4.32, 32.83], [-6.05, 6.75, 32.83], [-7.1, 5.36, 30.7], [-4.66, 5.71, 29.78], [-7.1, 5.36, 27.82], [-4.66, 5.71, 26.91], [-5.73, 4.33, 24.78], [-6.05, 6.75, 24.7], [-7.06, 5.33, 22.54], [-4.54, 5.51, 21.55], [-7.76, 10.23, 35.95], [-9.53, 5.01, 34.96], [-6.37, 9.19, 32.83], [-10.91, 6.06, 32.83], [-7.76, 10.23, 30.7], [-9.53, 5.01, 29.78], [-7.76, 10.23, 27.82], [-9.53, 5.01, 26.91], [-6.38, 9.19, 24.69], [-10.91, 6.06, 24.68], [-7.79, 10.26, 22.54], [-9.5, 5.0, 21.43], [-9.86, 7.45, 35.95], [-7.43, 7.8, 34.96], [-8.48, 6.4, 32.83], [-8.81, 8.84, 32.83], [-9.86, 7.45, 30.7], [-7.43, 7.79, 29.78], [-9.86, 7.45, 27.82], [-7.43, 7.79, 26.91], [-8.48, 6.4, 24.68], [-8.81, 8.83, 24.69], [-9.89, 7.47, 22.53], [-7.41, 7.77, 21.43], [-1.57, 1.19, 35.95], [0.86, 1.53, 34.96], [-0.19, 0.14, 32.83], [-0.52, 2.58, 32.83], [-1.57, 1.18, 30.7], [0.86, 1.53, 29.78], [-1.57, 1.18, 27.82], [0.86, 1.53, 26.91], [-0.19, 0.14, 24.75], [-0.51, 2.57, 24.8], [-1.61, 1.21, 22.74], [0.64, 1.58, 21.51], [0.53, 3.97, 35.95], [2.96, 4.32, 34.96], [1.91, 2.93, 32.83], [1.58, 5.36, 32.83], [0.53, 3.97, 30.7], [2.96, 4.32, 29.78], [0.53, 3.97, 27.82], [2.96, 4.32, 26.91], [1.92, 2.92, 24.72], [1.59, 5.35, 24.8], [0.48, 4.01, 22.66], [2.86, 4.52, 21.51]], "largest_force_eV_per_A": 0.035}, "notes_on_the_results": {"warnings": ["HfSiS has few states at its Fermi level, which its faces, strain or doping can therefore move, and it's calculated without spin–orbit coupling."]}, "run_times": ["structure search with the learned potential PET-MAD and D3 (204 atoms): 363 s on 16 vCPUs (AMD EPYC).", "r²SCAN+rVV10 relaxation of a slab in our DFT code, 5 runs (96 to 204 atoms): 223 to 1,540 s each on 16 vCPUs (AMD EPYC, Intel Xeon).", "r²SCAN+rVV10 single point of a slab in our DFT code, 2 runs (204 atoms): 439 to 892 s each on 60 vCPUs (AMD EPYC, Intel Xeon).", "r²SCAN+rVV10 single point of a slab in our DFT code, 3 runs (96 to 108 atoms): 202 to 291 s each on 16 vCPUs (AMD EPYC, Intel Xeon)."]}